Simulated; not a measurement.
{"material": "amorphous SiO₂/largely crystalline HfO₂ with an oxide layer of 75% Mg and 25% Ca", "family": "dipole layers between amorphous silica and largely crystalline hafnia", "design": {"dopant": "Mg", "codopant": "Ca", "share": 25}, "added_cations_1e14_per_cm2": {"Ca": 1.81, "Mg": 5.44}, "method": "Learned potentials made this structure. NEP89 quenched the two films, and PET-MAD relaxed them, and then, with every mass set to 25 u, melted the middle of the stack at 5000 K, held it at 3200 K for 4.5 ps, cooled it to 1400 K in 9 ps and then to 100 K, and relaxed it. r²SCAN at 500 eV (PAW, Γ point, dipole correction) then relaxed it for up to 12 steps, towards 0.12 eV/Å. Atoms tagged 0 stayed where the potentials put them, and those tagged 2 moved as one body. The undoped stacks' and crystalline oxides' values were calculated beforehand in the DFT code, with the same PAW files. A threshold shift is the vacuum step of a blank, which is the same stack with a layer of HfO₂, less this stack's.", "check_against_measurements": "This method missed its check: for six elements, differences between mean shifts were 0.32 V off, where 0.25 was allowed and predicting no change gives 0.44. That supports a large change's direction, and not its size. The other quantities are unchecked. No measured shift was compared for Ca.", "limits": "There is no silicon channel, gate metal or fixed charge, and the layer was put at the interface by hand. The potentials have no explicit long-range electrostatics. PET-MAD's energies favour large dipoles more than r²SCAN's do, so it probably exaggerates differences between layers. The slab's free faces can set its gap. The melt's height is fixed by an assumed volume for each oxide, which the added thickness mostly repeats.", "note": "This is one small glass. Its step scatters from glass to glass by 0.6 to 1.2 V, depending on the layer, so only the mean of many is a prediction. A state's shares are as the DFT code divides it among the atoms, and another division would give other shares.", "zero_of_the_shifts": "The blank only adds HfO₂ to HfO₂, which should shift nothing, yet its vacuum step lies 0.26 ± 0.05 V from that of the stack with no layer, for an unknown cause. So the zero of these shifts is unsure by about that much, and those from the blank were mostly more negative than the measured ones.", "threshold_shift_of_all_cells_V": {"mean": -0.391, "standard_error": 0.074, "cells": 128, "mean_from_the_stack_with_no_layer": -0.126}, "r2SCAN": {"vacuum_step_hafnia_less_silica_eV": -0.472, "slab_gap_eV": 4.109, "highest_filled_state_shares": {"O": 0.95, "Si": 0.0, "Hf": 0.05, "Mg": 0.0, "Ca": 0.0}, "lowest_empty_state_shares": {"O": 0.54, "Si": 0.04, "Hf": 0.35, "Mg": 0.03, "Ca": 0.03}, "threshold_shift_V": -0.804, "largest_force_left_eV_per_angstrom": 0.042, "dopants": {"Ca": {"effective_coordination_number": 5.05, "oxygen_bond_angstrom": 2.375, "share_of_its_oxygens_on_Si": 0.5, "share_of_its_oxygens_on_Hf": 0.8}, "Mg": {"effective_coordination_number": 4.69, "oxygen_bond_angstrom": 2.035, "share_of_its_oxygens_on_Si": 0.42, "share_of_its_oxygens_on_Hf": 0.83}}, "Si_O_Si_bridges": 41, "oxygens_on_one_Si": 14, "O_O_bonds": 0}, "structure_from_the_learned_potentials": {"cell_angstrom": [10.5, 10.5, 28.0], "elements": "O O O O O O Si O Si Si Si O O O O O Si Si Si O O O O O O Si Si Si O O O Si O O O O Si O O O O Si O O O O Si Si O O Si Si O O Si O O O O O Si Si Si Si O O O Si O O O Si O O Hf O O Hf Hf Hf O O O Hf O O O O Hf O O O Hf O O Hf O O O O Hf O Hf O O Hf O O O O O O Hf Hf Hf O Hf Hf O O O Hf Hf O Hf O O O Hf O Hf O O O O O O O O Hf Hf O O Hf O O Mg O Mg Mg O Mg O O O O Mg Mg Ca Ca", "tags": "0100011001001011101011011001110111101000011011110111000011000001101010102222111211211221221221212221112212222111221111111222111212112121212222111111111111111111", "positions_angstrom": [[2.609, 7.785, 8.099], [8.284, 5.242, 11.544], [5.663, 5.964, 8.316], [4.306, 8.141, 6.151], [8.296, 1.01, 5.988], [5.88, 6.103, 11.457], [8.048, 9.536, 11.039], [8.242, 5.737, 7.311], [5.286, 4.387, 8.25], [1.257, 7.611, 11.937], [10.488, 8.053, 6.265], [6.395, 3.799, 7.241], [5.324, 3.734, 9.678], [2.153, 3.563, 5.531], [9.288, 3.718, 9.558], [1.296, 9.826, 9.211], [1.85, 4.743, 11.593], [8.825, 5.439, 5.825], [1.288, 8.218, 8.906], [3.838, 4.085, 7.588], [5.269, 1.192, 10.284], [3.362, 5.214, 11.228], [0.274, 1.742, 5.821], [7.35, 2.711, 10.972], [5.424, 8.872, 14.515], [6.728, 1.001, 6.318], [0.624, 3.317, 6.065], [5.984, 8.144, 15.91], [7.755, 6.837, 9.572], [9.498, 10.171, 10.475], [6.477, 1.127, 7.946], [5.852, 0.177, 9.105], [1.716, 3.629, 12.768], [6.96, 9.752, 9.86], [7.805, 10.442, 12.337], [6.797, 8.0, 7.335], [0.342, 3.376, 9.214], [1.538, 8.068, 5.747], [9.853, 0.628, 8.015], [2.889, 5.972, 6.076], [6.051, 10.086, 5.894], [2.412, 7.018, 16.496], [0.605, 1.827, 9.805], [4.785, 4.361, 5.171], [5.11, 3.445, 12.113], [1.271, 4.306, 10.143], [5.753, 2.678, 10.798], [0.061, 0.342, 9.399], [9.567, 6.902, 5.527], [7.389, 8.95, 16.046], [4.733, 5.085, 12.082], [7.415, 6.54, 11.114], [9.976, 4.324, 5.495], [4.895, 9.647, 8.216], [7.15, 6.618, 8.128], [6.222, 2.207, 5.334], [4.282, 3.179, 15.916], [1.159, 7.488, 10.313], [7.487, 4.775, 5.062], [0.604, 3.731, 7.62], [3.409, 4.463, 6.054], [5.507, 8.925, 6.897], [6.265, 3.812, 5.62], [8.628, 3.716, 11.048], [1.138, 3.936, 15.463], [0.049, 7.833, 7.917], [0.259, 8.661, 12.629], [2.859, 7.511, 6.516], [9.245, 5.435, 14.78], [9.984, 9.557, 5.916], [7.873, 8.01, 11.692], [9.77, 0.587, 6.409], [8.9, 3.584, 20.924], [1.907, 8.835, 20.931], [7.15, 10.249, 21.409], [3.65, 1.189, 22.938], [3.601, 0.002, 19.243], [5.48, 0.996, 18.842], [10.466, 0.902, 15.912], [5.402, 2.336, 22.512], [6.806, 3.971, 15.295], [1.847, 0.579, 17.095], [3.655, 8.88, 22.889], [10.352, 4.054, 13.902], [1.882, 3.366, 18.102], [1.903, 6.113, 21.121], [7.153, 6.44, 22.933], [10.021, 2.385, 17.392], [7.152, 4.998, 21.408], [1.902, 3.585, 20.927], [9.795, 2.315, 14.61], [5.405, 3.582, 20.925], [3.651, 10.248, 21.413], [3.398, 5.759, 16.323], [8.902, 8.833, 20.927], [6.1, 2.287, 16.128], [0.153, 6.439, 22.936], [5.4, 0.861, 21.124], [7.152, 1.19, 22.934], [6.221, 6.641, 15.336], [7.771, 5.499, 16.086], [7.252, 10.45, 19.269], [8.901, 2.336, 22.509], [3.653, 3.631, 22.883], [2.699, 8.104, 12.518], [1.904, 7.584, 22.513], [1.902, 0.863, 21.123], [0.151, 1.191, 22.936], [3.654, 6.438, 22.934], [5.067, 8.146, 17.245], [0.27, 5.343, 19.286], [7.103, 5.324, 19.462], [0.152, 10.25, 21.412], [3.652, 4.998, 21.407], [2.042, 1.449, 18.849], [9.217, 0.005, 17.328], [8.885, 1.309, 18.73], [3.74, 4.165, 17.789], [8.908, 4.794, 17.512], [5.615, 4.985, 17.392], [9.3, 10.241, 14.68], [5.403, 7.585, 22.509], [1.902, 2.336, 22.511], [0.151, 8.881, 22.887], [5.716, 6.439, 18.71], [4.112, 2.49, 18.81], [7.008, 2.162, 17.946], [8.902, 0.86, 21.121], [1.183, 7.168, 19.086], [5.4, 8.833, 20.924], [7.381, 9.999, 14.279], [2.544, 8.003, 15.225], [5.403, 6.11, 21.119], [2.547, 8.01, 17.83], [7.149, 8.882, 22.884], [3.752, 5.574, 19.219], [7.152, 3.633, 22.885], [9.985, 7.896, 18.732], [0.149, 3.632, 22.882], [0.152, 5.0, 21.409], [8.903, 7.585, 22.512], [8.903, 6.112, 21.122], [0.224, 0.73, 19.429], [0.306, 4.321, 17.275], [9.627, 3.136, 12.148], [5.05, 0.566, 16.981], [8.4, 8.81, 17.812], [4.41, 5.611, 13.558], [3.565, 9.663, 17.339], [5.0, 5.044, 15.311], [6.628, 1.196, 14.633], [1.614, 9.194, 13.954], [7.479, 7.056, 17.743], [0.996, 5.982, 12.301], [1.384, 0.574, 14.367], [1.03, 6.318, 17.046], [4.017, 7.565, 13.801], [8.835, 6.139, 18.995], [10.041, 0.807, 12.762], [2.66, 2.484, 14.497]]}, "structure_after_r2SCAN": {"cell_angstrom": [10.5, 10.5, 28.0], "elements": "O O O O O O Si O Si Si Si O O O O O Si Si Si O O O O O O Si Si Si O O O Si O O O O Si O O O O Si O O O O Si Si O O Si Si O O Si O O O O O Si Si Si Si O O O Si O O O Si O O Hf O O Hf Hf Hf O O O Hf O O O O Hf O O O Hf O O Hf O O O O Hf O Hf O O Hf O O O O O O Hf Hf Hf O Hf Hf O O O Hf Hf O Hf O O O Hf O Hf O O O O O O O O Hf Hf O O Hf O O Mg O Mg Mg O Mg O O O O Mg Mg Ca Ca", "tags": "0100011001001011101011011001110111101000011011110111000011000001101010102222111211211221221221212221112212222111221111111222111212112121212222111111111111111111", "positions_angstrom": [[2.609, 7.785, 8.099], [8.395, 5.267, 11.572], [5.663, 5.964, 8.316], [4.306, 8.141, 6.151], [8.296, 1.01, 5.988], [5.987, 6.098, 11.473], [8.124, 9.557, 11.055], [8.242, 5.737, 7.311], [5.286, 4.387, 8.25], [1.409, 7.579, 11.957], [10.488, 8.053, 6.265], [6.395, 3.799, 7.241], [5.378, 3.703, 9.661], [2.153, 3.563, 5.531], [9.402, 3.783, 9.613], [1.322, 9.834, 9.172], [2.003, 4.702, 11.588], [8.825, 5.439, 5.825], [1.294, 8.221, 8.912], [3.838, 4.085, 7.588], [5.353, 1.185, 10.308], [3.511, 5.195, 11.255], [0.274, 1.742, 5.821], [7.46, 2.739, 10.939], [5.633, 8.816, 14.595], [6.728, 1.001, 6.318], [0.624, 3.317, 6.065], [6.243, 8.094, 15.976], [7.78, 6.813, 9.562], [9.568, 10.185, 10.479], [6.477, 1.127, 7.946], [5.89, 0.162, 9.116], [1.89, 3.57, 12.746], [7.023, 9.762, 9.871], [7.927, 10.433, 12.377], [6.797, 8.0, 7.335], [0.427, 3.396, 9.228], [1.538, 8.068, 5.747], [9.853, 0.628, 8.015], [2.889, 5.972, 6.076], [6.051, 10.086, 5.894], [2.694, 6.967, 16.543], [0.665, 1.835, 9.771], [4.785, 4.361, 5.171], [5.246, 3.428, 12.123], [1.43, 4.28, 10.126], [5.861, 2.678, 10.79], [0.099, 0.358, 9.385], [9.567, 6.902, 5.527], [7.629, 8.935, 16.118], [4.874, 5.065, 12.118], [7.513, 6.544, 11.121], [9.976, 4.324, 5.495], [4.895, 9.647, 8.216], [7.15, 6.618, 8.128], [6.222, 2.207, 5.334], [4.549, 3.138, 15.949], [1.232, 7.507, 10.33], [7.487, 4.775, 5.062], [0.604, 3.731, 7.62], [3.409, 4.463, 6.054], [5.507, 8.925, 6.897], [6.265, 3.812, 5.62], [8.74, 3.739, 11.101], [1.408, 3.903, 15.474], [0.049, 7.833, 7.917], [0.426, 8.625, 12.675], [2.859, 7.511, 6.516], [9.496, 5.423, 14.796], [9.984, 9.557, 5.916], [7.972, 8.019, 11.671], [9.77, 0.587, 6.409], [9.239, 3.467, 20.979], [2.246, 8.718, 20.986], [7.49, 10.131, 21.464], [3.99, 1.072, 22.993], [3.933, -0.056, 19.305], [5.814, 0.952, 18.914], [10.738, 0.866, 15.967], [5.741, 2.219, 22.567], [7.092, 3.922, 15.351], [2.15, 0.547, 17.16], [3.995, 8.763, 22.944], [10.581, 4.028, 13.941], [2.189, 3.302, 18.136], [2.243, 5.996, 21.176], [7.492, 6.322, 22.988], [10.295, 2.329, 17.436], [7.491, 4.881, 21.463], [2.242, 3.468, 20.982], [10.05, 2.293, 14.66], [5.744, 3.465, 20.98], [3.991, 10.131, 21.468], [3.705, 5.73, 16.371], [9.241, 8.716, 20.982], [6.369, 2.254, 16.202], [0.493, 6.322, 22.991], [5.74, 0.744, 21.179], [7.492, 1.073, 22.989], [6.516, 6.604, 15.381], [8.053, 5.45, 16.141], [7.585, 10.373, 19.323], [9.24, 2.219, 22.564], [3.993, 3.514, 22.938], [2.868, 8.038, 12.527], [2.244, 7.467, 22.568], [2.242, 0.746, 21.178], [0.491, 1.074, 22.991], [3.993, 6.32, 22.989], [5.352, 8.066, 17.327], [0.591, 5.25, 19.335], [7.44, 5.246, 19.514], [0.492, 10.133, 21.467], [3.992, 4.881, 21.462], [2.38, 1.396, 18.917], [9.567, -0.079, 17.402], [9.214, 1.226, 18.798], [4.041, 4.112, 17.828], [9.224, 4.754, 17.541], [5.928, 4.918, 17.444], [9.504, 10.252, 14.725], [5.742, 7.468, 22.564], [2.242, 2.219, 22.566], [0.491, 8.764, 22.942], [6.036, 6.355, 18.786], [4.445, 2.45, 18.846], [7.326, 2.092, 17.998], [9.242, 0.743, 21.176], [1.514, 7.082, 19.145], [5.74, 8.716, 20.98], [7.591, 9.968, 14.346], [2.753, 7.929, 15.249], [5.742, 5.993, 21.174], [2.822, 7.974, 17.861], [7.489, 8.764, 22.939], [4.075, 5.508, 19.273], [7.492, 3.515, 22.94], [10.324, 7.818, 18.797], [0.489, 3.515, 22.938], [0.491, 4.883, 21.464], [9.242, 7.468, 22.567], [9.242, 5.995, 21.177], [0.56, 0.697, 19.492], [0.609, 4.254, 17.316], [9.734, 3.146, 12.198], [5.356, 0.516, 17.06], [8.698, 8.749, 17.875], [4.601, 5.569, 13.609], [3.874, 9.622, 17.418], [5.288, 5.01, 15.347], [6.855, 1.169, 14.689], [1.788, 9.131, 14.004], [7.792, 6.995, 17.8], [1.152, 5.941, 12.289], [1.616, 0.527, 14.404], [1.336, 6.239, 17.108], [4.207, 7.532, 13.84], [9.164, 6.064, 19.049], [10.205, 0.806, 12.829], [2.913, 2.454, 14.515]]}, "run_times": ["melt and quench of 2 cells with the learned potential PET-MAD, 64 runs (160 atoms): 2,763 to 6,867 s each on 4 vCPUs (AMD EPYC).", "r²SCAN relaxation, 128 runs (160 atoms): 96 to 1,149 s each on 16 vCPUs (AMD EPYC, Intel Xeon).", "HSE06 single point, 4 runs (160 atoms): 396 to 776 s each on 16 vCPUs (AMD EPYC, Intel Xeon)."]}